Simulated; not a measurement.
{"formula": "Rb3HoTm2O6", "space_group": "C2/m", "property": "band gap", "method": {"name": "HSE06, without phonons or spin–orbit coupling", "program": "our DFT code", "known_error": "In our tests on crystals other than halides to which it gave 4 to 6 eV, HSE06 missed 14 measured band gaps by 0.4 eV on average, nearly always too narrow, and 28 edges of absorption by as much, either way."}, "notes": ["HSE06's band edges were sought on its k-mesh, at points where the ground state's bands lie at or near their edges, and where its own levels pointed to a narrower gap. So a place that symmetry doesn't fix is usually taken from those bands, and is only rough.", "Real 4f levels can lie within the gap, and absorb light below it.", "Coordinates of k are in the reciprocal axes of the conventional cell.", "The remaining notes are on the crystal's structure and ground state.", "Ho and Tm are calculated as trivalent, with their 4f electrons held in the core, so those moments and levels are left out. Their PAW files are pslibrary's, regenerated with an added f projector that was set by agreement with VASP.", "Tm's empty 4f level may really lie below the conduction band, and narrow the gap."], "structure": {"cell": {"a": 5.936, "b": 10.281, "c": 6.785, "beta": 106.95}, "sites": [["Rb", "2a", 0, 0, 0], ["Rb", "4g", 0, 0.3332, 0], ["Ho", "2d", 0, 0.5, 0.5], ["Tm", "4h", 0, 0.1667, 0.5], ["O", "4i", 0.2216, 0, 0.6736], ["O", "8j", 0.226, 0.3319, 0.6737]], "relaxed_in": "r²SCAN", "starting_structure": "a calculated one from the Alexandria database"}, "values": {"band_gap_eV": 5.14, "gap_type": "indirect", "valence_top_at": "Γ", "conduction_bottom_at": "zone-boundary point k = (0, 1, 0)", "least_direct_gap_eV": 5.24, "least_direct_gap_at": "near k = (0.5, 0.41, −0.5)"}, "ground_state": {"method": "r²SCAN", "program": "our DFT code", "energy_above_hull_meV_per_atom": 1, "band_gap_eV": 4.15, "magnetic_order_without_4f_moments": "none"}, "run_times": {"this_property": ["Our DFT code, HSE06 single point with band energies (12 atoms, 30 k-points, bands at 8 k-points): 1.9 min on 16 vCPUs (Intel Xeon)."]}}